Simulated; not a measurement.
{"material": "amorphous Y₀.₉La₀.₁O₁.₅ on GaN", "family": "amorphous insulators on GaN and silicon carbide", "design": {"channel": "GaN", "host": "Y", "guest": "La", "share": 0.1, "nitrogen": 0}, "what": "one periodic stack of amorphous Y₀.₉La₀.₁O₁.₅ and GaN(0001), with two interfaces", "formula": "Ga120La4Y36H18N120O69", "method": "Quenched from the melt with the learned potential PET-MAD, and partly relaxed in r²SCAN with the channel's inner planes held. The barriers use this stack's line-up, HSE06 edges for the channel, and dielectric-dependent PBE0 edges for the vibrating glass. The channel is two mirrored halves, whose backs are capped with hydrogen and face each other across a gap.", "check_against_measurements": {"summary": "Barriers for holes were compared with 18 photoemission values from three groups, mostly of simple oxides on GaN. A change of insulator within one group's values was 0.63 eV off, against 1.03 eV for predicting no change, but among the metal oxides alone it was hardly better than predicting no change. Barriers for electrons failed the same check (1.6 eV off, no better than no change), and oxynitrides, the interface's own dipole and the other properties are unchecked.", "properties": {"barrier for holes": {"bar": "missed, with an error in a change of 0.63 eV, where 0.5 was allowed and predicting no change gives 1.03", "least_change_taken_as_resolved": "0.65 eV"}}, "failed": {"barrier for electrons": "an error in a change of 1.63 eV, against a bar of 0.50 and 1.60 for predicting no change"}}, "known_limit": "Against 12 measured cases on GaN and SiC, ten of this method's conduction edges were within about 0.8 eV, as often high as low. MgO's was about 3 eV too low, and that of an oxide of Al and Ti 1.5 eV too high. So a change in the barrier for electrons between insulators was no better than predicting none.", "caveats": ["By our own rule, a cell is partly crystallised if its cations' strongest Bragg peak is over half a perfect crystal's. Glassy ones have 0.15 to 0.4 of it, and some lie between.", "The hybrid's gaps of these glasses can miss those of real films by about 2 eV either way. Silica's is 9.9 eV against a measured 8.9 (Afanas'ev and Stesmans, 2000), and MgO's barriers on GaN are 2.3 eV for holes and 0.1 for electrons, against a measured 1.2 and 2.8 (Supardan and colleagues, 2019)."], "quench_ps": 13.8, "partly_crystallised": false, "strongest_bragg_peak_of_the_cations": 0.378, "barriers_ev": {"electrons": 1.223, "holes": 1.186}, "r2scan_gap_at_one_k_point_ev": 2.364, "largest_force_left_ev_angstrom": 0.045, "structure_from_learned_potential": {"lattice_angstrom": [[9.567, 5.524, 0.0], [-9.567, 5.524, 0.0], [0.0, 0.0, 48.947]], "sites_fractional": [["Ga", 0.9949, 0.4967, 0.5728], ["Ga", 0.1701, 0.8377, 0.5658], ["Ga", 0.0033, 0.0064, 0.5735], ["Ga", 0.1709, 0.3419, 0.5734], ["Ga", 0.323, 0.67, 0.5748], ["Ga", 0.3357, 0.1774, 0.5772], ["Ga", 0.5029, 0.5077, 0.5729], ["Ga", 0.6655, 0.832, 0.5738], ["Ga", 0.5038, 0.0033, 0.5767], ["Ga", 0.6695, 0.3387, 0.5722], ["Ga", 0.8467, 0.6739, 0.5721], ["Ga", 0.836, 0.1676, 0.5741], ["N", 0.1599, 0.6659, 0.5586], ["N", 0.3385, 0.0083, 0.5624], ["N", 0.1706, 0.1731, 0.5609], ["N", 0.3367, 0.5107, 0.5603], ["N", 0.4977, 0.8349, 0.5616], ["N", 0.4995, 0.3367, 0.5606], ["N", 0.6749, 0.6712, 0.5604], ["N", 0.8325, 0.9992, 0.5605], ["N", 0.6679, 0.168, 0.5612], ["N", 0.8344, 0.5025, 0.5587], ["N", 0.0062, 0.8431, 0.5586], ["N", 0.0005, 0.3334, 0.5598], ["Ga", 0.166, 0.6645, 0.519], ["Ga", 0.3371, 0.0042, 0.5204], ["Ga", 0.1677, 0.1677, 0.5209], ["Ga", 0.3337, 0.5015, 0.5205], ["Ga", 0.4996, 0.8335, 0.5212], ["Ga", 0.4995, 0.3336, 0.5207], ["Ga", 0.6675, 0.6673, 0.5204], ["Ga", 0.833, 0.9999, 0.5206], ["Ga", 0.6672, 0.1665, 0.5209], ["Ga", 0.8335, 0.5, 0.5196], ["Ga", 0.999, 0.8345, 0.5189], ["Ga", 0.9999, 0.3327, 0.5203], ["N", 0.0, 0.5, 0.5071], ["N", 0.1667, 0.8333, 0.5071], ["N", 0.0, 0.0, 0.5071], ["N", 0.1667, 0.3333, 0.5071], ["N", 0.3333, 0.6667, 0.5071], ["N", 0.3333, 0.1667, 0.5071], ["N", 0.5, 0.5, 0.5071], ["N", 0.6667, 0.8333, 0.5071], ["N", 0.5, 0.0, 0.5071], ["N", 0.6667, 0.3333, 0.5071], ["N", 0.8333, 0.6667, 0.5071], ["N", 0.8333, 0.1667, 0.5071], ["Ga", 0.0, 0.5, 0.4671], ["Ga", 0.1667, 0.8333, 0.4671], ["Ga", 0.0, 0.0, 0.4671], ["Ga", 0.1667, 0.3333, 0.4671], ["Ga", 0.3333, 0.6667, 0.4671], ["Ga", 0.3333, 0.1667, 0.4671], ["Ga", 0.5, 0.5, 0.4671], ["Ga", 0.6667, 0.8333, 0.4671], ["Ga", 0.5, 0.0, 0.4671], ["Ga", 0.6667, 0.3333, 0.4671], ["Ga", 0.8333, 0.6667, 0.4671], ["Ga", 0.8333, 0.1667, 0.4671], ["N", 0.1667, 0.6667, 0.454], ["N", 0.3333, 1.0, 0.454], ["N", 0.1667, 0.1667, 0.454], ["N", 0.3333, 0.5, 0.454], ["N", 0.5, 0.8333, 0.454], ["N", 0.5, 0.3333, 0.454], ["N", 0.6667, 0.6667, 0.454], ["N", 0.8333, 1.0, 0.454], ["N", 0.6667, 0.1667, 0.454], ["N", 0.8333, 0.5, 0.454], ["N", 0.0, 0.8333, 0.454], ["N", 1.0, 0.3333, 0.454], ["Ga", 0.1667, 0.6667, 0.414], ["Ga", 0.3333, 1.0, 0.414], ["Ga", 0.1667, 0.1667, 0.414], ["Ga", 0.3333, 0.5, 0.414], ["Ga", 0.5, 0.8333, 0.414], ["Ga", 0.5, 0.3333, 0.414], ["Ga", 0.6667, 0.6667, 0.414], ["Ga", 0.8333, 1.0, 0.414], ["Ga", 0.6667, 0.1667, 0.414], ["Ga", 0.8333, 0.5, 0.414], ["Ga", 0.0, 0.8333, 0.414], ["Ga", 1.0, 0.3333, 0.414], ["N", 0.0, 0.5, 0.401], ["N", 0.1667, 0.8333, 0.401], ["N", 0.0, 0.0, 0.401], ["N", 0.1667, 0.3333, 0.401], ["N", 0.3333, 0.6667, 0.401], ["N", 0.3333, 0.1667, 0.401], ["N", 0.5, 0.5, 0.401], ["N", 0.6667, 0.8333, 0.401], ["N", 0.5, 0.0, 0.401], ["N", 0.6667, 0.3333, 0.401], ["N", 0.8333, 0.6667, 0.401], ["N", 0.8333, 0.1667, 0.401], ["Ga", 0.0, 0.5, 0.361], ["Ga", 0.1667, 0.8333, 0.361], ["Ga", 0.0, 0.0, 0.361], ["Ga", 0.1667, 0.3333, 0.361], ["Ga", 0.3333, 0.6667, 0.361], ["Ga", 0.3333, 0.1667, 0.361], ["Ga", 0.5, 0.5, 0.361], ["Ga", 0.6667, 0.8333, 0.361], ["Ga", 0.5, 0.0, 0.361], ["Ga", 0.6667, 0.3333, 0.361], ["Ga", 0.8333, 0.6667, 0.361], ["Ga", 0.8333, 0.1667, 0.361], ["N", 0.1667, 0.6667, 0.3479], ["N", 0.3333, 1.0, 0.3479], ["N", 0.1667, 0.1667, 0.3479], ["N", 0.3333, 0.5, 0.3479], ["N", 0.5, 0.8333, 0.3479], ["N", 0.5, 0.3333, 0.3479], ["N", 0.6667, 0.6667, 0.3479], ["N", 0.8333, 1.0, 0.3479], ["N", 0.6667, 0.1667, 0.3479], ["N", 0.8333, 0.5, 0.3479], ["N", 0.0, 0.8333, 0.3479], ["N", 1.0, 0.3333, 0.3479], ["H", 0.3333, 1.0, 0.3271], ["H", 0.1667, 0.1667, 0.3271], ["H", 0.3333, 0.5, 0.3271], ["H", 0.5, 0.8333, 0.3271], ["H", 0.6667, 0.6667, 0.3271], ["H", 0.6667, 0.1667, 0.3271], ["H", 0.8333, 0.5, 0.3271], ["H", 0.0, 0.8333, 0.3271], ["H", 1.0, 0.3333, 0.3271], ["Ga", 0.002, 0.4977, 0.0013], ["Ga", 0.1678, 0.8396, 0.0027], ["Ga", 0.9897, 0.985, 0.0007], ["Ga", 0.1532, 0.3201, 0.9967], ["Ga", 0.3327, 0.6664, 0.0082], ["Ga", 0.3352, 0.1697, 0.9983], ["Ga", 0.4996, 0.4973, 0.9981], ["Ga", 0.6645, 0.8317, 0.0022], ["Ga", 0.4976, 0.9994, 0.9978], ["Ga", 0.6721, 0.3319, 0.9949], ["Ga", 0.8393, 0.6627, 0.0007], ["Ga", 0.826, 0.1541, 0.9979], ["N", 0.1665, 0.6683, 0.0144], ["N", 0.3376, 0.0052, 0.0133], ["N", 0.162, 0.1605, 0.0114], ["N", 0.3268, 0.4932, 0.0109], ["N", 0.4973, 0.8349, 0.0145], ["N", 0.5052, 0.335, 0.0115], ["N", 0.667, 0.6627, 0.0124], ["N", 0.8289, 0.9968, 0.0144], ["N", 0.6649, 0.1639, 0.0111], ["N", 0.8331, 0.4929, 0.0131], ["N", 0.9982, 0.8274, 0.0156], ["N", 0.9936, 0.3248, 0.0123], ["Ga", 0.1646, 0.6669, 0.0545], ["Ga", 0.3352, 0.0019, 0.0529], ["Ga", 0.1664, 0.1656, 0.052], ["Ga", 0.3325, 0.4962, 0.0531], ["Ga", 0.5017, 0.8364, 0.0543], ["Ga", 0.5019, 0.3332, 0.0517], ["Ga", 0.667, 0.6656, 0.0526], ["Ga", 0.8335, 0.0009, 0.0535], ["Ga", 0.667, 0.1674, 0.0516], ["Ga", 0.832, 0.498, 0.0527], ["Ga", 0.9991, 0.8327, 0.0542], ["Ga", 0.9988, 0.331, 0.0524], ["N", 0.0, 0.5, 0.0661], ["N", 0.1667, 0.8333, 0.0661], ["N", 0.0, 0.0, 0.0661], ["N", 0.1667, 0.3333, 0.0661], ["N", 0.3333, 0.6667, 0.0661], ["N", 0.3333, 0.1667, 0.0661], ["N", 0.5, 0.5, 0.0661], ["N", 0.6667, 0.8333, 0.0661], ["N", 0.5, 0.0, 0.0661], ["N", 0.6667, 0.3333, 0.0661], ["N", 0.8333, 0.6667, 0.0661], ["N", 0.8333, 0.1667, 0.0661], ["Ga", 0.0, 0.5, 0.1061], ["Ga", 0.1667, 0.8333, 0.1061], ["Ga", 0.0, 0.0, 0.1061], ["Ga", 0.1667, 0.3333, 0.1061], ["Ga", 0.3333, 0.6667, 0.1061], ["Ga", 0.3333, 0.1667, 0.1061], ["Ga", 0.5, 0.5, 0.1061], ["Ga", 0.6667, 0.8333, 0.1061], ["Ga", 0.5, 0.0, 0.1061], ["Ga", 0.6667, 0.3333, 0.1061], ["Ga", 0.8333, 0.6667, 0.1061], ["Ga", 0.8333, 0.1667, 0.1061], ["N", 0.1667, 0.6667, 0.1192], ["N", 0.3333, 1.0, 0.1192], ["N", 0.1667, 0.1667, 0.1192], ["N", 0.3333, 0.5, 0.1192], ["N", 0.5, 0.8333, 0.1192], ["N", 0.5, 0.3333, 0.1192], ["N", 0.6667, 0.6667, 0.1192], ["N", 0.8333, 1.0, 0.1192], ["N", 0.6667, 0.1667, 0.1192], ["N", 0.8333, 0.5, 0.1192], ["N", 0.0, 0.8333, 0.1192], ["N", 1.0, 0.3333, 0.1192], ["Ga", 0.1667, 0.6667, 0.1592], ["Ga", 0.3333, 1.0, 0.1592], ["Ga", 0.1667, 0.1667, 0.1592], ["Ga", 0.3333, 0.5, 0.1592], ["Ga", 0.5, 0.8333, 0.1592], ["Ga", 0.5, 0.3333, 0.1592], ["Ga", 0.6667, 0.6667, 0.1592], ["Ga", 0.8333, 1.0, 0.1592], ["Ga", 0.6667, 0.1667, 0.1592], ["Ga", 0.8333, 0.5, 0.1592], ["Ga", 0.0, 0.8333, 0.1592], ["Ga", 1.0, 0.3333, 0.1592], ["N", 0.0, 0.5, 0.1723], ["N", 0.1667, 0.8333, 0.1723], ["N", 0.0, 0.0, 0.1723], ["N", 0.1667, 0.3333, 0.1723], ["N", 0.3333, 0.6667, 0.1723], ["N", 0.3333, 0.1667, 0.1723], ["N", 0.5, 0.5, 0.1723], ["N", 0.6667, 0.8333, 0.1723], ["N", 0.5, 0.0, 0.1723], ["N", 0.6667, 0.3333, 0.1723], ["N", 0.8333, 0.6667, 0.1723], ["N", 0.8333, 0.1667, 0.1723], ["Ga", 0.0, 0.5, 0.2122], ["Ga", 0.1667, 0.8333, 0.2122], ["Ga", 0.0, 0.0, 0.2122], ["Ga", 0.1667, 0.3333, 0.2122], ["Ga", 0.3333, 0.6667, 0.2122], ["Ga", 0.3333, 0.1667, 0.2122], ["Ga", 0.5, 0.5, 0.2122], ["Ga", 0.6667, 0.8333, 0.2122], ["Ga", 0.5, 0.0, 0.2122], ["Ga", 0.6667, 0.3333, 0.2122], ["Ga", 0.8333, 0.6667, 0.2122], ["Ga", 0.8333, 0.1667, 0.2122], ["N", 0.1667, 0.6667, 0.2253], ["N", 0.3333, 1.0, 0.2253], ["N", 0.1667, 0.1667, 0.2253], ["N", 0.3333, 0.5, 0.2253], ["N", 0.5, 0.8333, 0.2253], ["N", 0.5, 0.3333, 0.2253], ["N", 0.6667, 0.6667, 0.2253], ["N", 0.8333, 1.0, 0.2253], ["N", 0.6667, 0.1667, 0.2253], ["N", 0.8333, 0.5, 0.2253], ["N", 0.0, 0.8333, 0.2253], ["N", 1.0, 0.3333, 0.2253], ["H", 0.3333, 1.0, 0.2462], ["H", 0.1667, 0.1667, 0.2462], ["H", 0.3333, 0.5, 0.2462], ["H", 0.5, 0.8333, 0.2462], ["H", 0.6667, 0.6667, 0.2462], ["H", 0.6667, 0.1667, 0.2462], ["H", 0.8333, 0.5, 0.2462], ["H", 0.0, 0.8333, 0.2462], ["H", 1.0, 0.3333, 0.2462], ["O", 0.7558, 0.1157, 0.7456], ["Y", 0.063, 0.6721, 0.6351], ["Y", 0.6194, 0.9297, 0.9346], ["Y", 0.3243, 0.0053, 0.9378], ["Y", 0.0, 0.3222, 0.7554], ["La", 0.5109, 0.5988, 0.8795], ["O", 0.6135, 0.8055, 0.9663], ["Y", 0.7694, 0.1196, 0.6989], ["O", 0.0436, 0.5172, 0.9645], ["O", 0.8007, 0.2567, 0.6613], ["O", 0.1841, 0.0281, 0.8003], ["Y", 0.4687, 0.7979, 0.6344], ["Y", 0.7097, 0.7008, 0.9449], ["O", 0.4246, 0.1643, 0.9038], ["O", 0.9129, 0.6838, 0.8096], ["O", 0.9945, 0.4871, 0.6098], ["O", 0.8185, 0.1272, 0.9595], ["O", 0.1113, 0.3404, 0.7962], ["O", 0.8975, 0.6848, 0.6083], ["O", 0.2622, 0.5335, 0.8566], ["Y", 0.2126, 0.5109, 0.6979], ["O", 0.3546, 0.1894, 0.9611], ["O", 0.8417, 0.3908, 0.7625], ["O", 0.4, 0.6081, 0.6645], ["O", 0.0902, 0.9342, 0.7147], ["O", 0.3762, 0.0057, 0.741], ["O", 0.5135, 0.0094, 0.6147], ["O", 0.4728, 0.7103, 0.915], ["O", 0.1079, 0.0058, 0.9073], ["O", 0.7795, 0.9157, 0.7118], ["Y", 0.8607, 0.4572, 0.689], ["O", 0.3068, 0.1416, 0.6841], ["O", 0.2838, 0.7065, 0.61], ["La", 0.5152, 0.5511, 0.7551], ["O", 0.1266, 0.3108, 0.9587], ["O", 0.6308, 0.9372, 0.6673], ["La", 0.907, 0.8052, 0.8825], ["O", 0.3012, 0.3722, 0.7113], ["O", 0.7156, 0.7284, 0.8555], ["O", 0.5256, 0.7726, 0.7466], ["O", 0.926, 0.925, 0.9666], ["O", 0.642, 0.5554, 0.9096], ["O", 0.1577, 0.8749, 0.8572], ["Y", 0.8272, 0.9814, 0.635], ["Y", 0.1122, 0.1593, 0.7006], ["Y", 0.2729, 0.9311, 0.697], ["O", 0.8488, 0.6433, 0.9635], ["O", 0.7949, 0.8835, 0.9164], ["Y", 0.8708, 0.7749, 0.6979], ["O", 0.867, 0.6244, 0.6634], ["O", 0.3351, 0.1933, 0.6152], ["O", 0.9689, 0.656, 0.8987], ["O", 0.4975, 0.5849, 0.803], ["O", 0.4923, 0.5047, 0.96], ["O", 0.3215, 0.3932, 0.9049], ["Y", 0.4877, 0.3518, 0.701], ["O", 0.8519, 0.1596, 0.6117], ["O", 0.6536, 0.8223, 0.6121], ["Y", 0.9926, 0.0728, 0.935], ["O", 0.7528, 0.7054, 0.7647], ["Y", 0.0565, 0.1246, 0.8076], ["Y", 0.1843, 0.0067, 0.7559], ["O", 0.1909, 0.3735, 0.6101], ["Y", 0.1619, 0.0472, 0.6424], ["Y", 0.283, 0.5394, 0.8124], ["Y", 0.7397, 0.7296, 0.8114], ["Y", 0.35, 0.3968, 0.6384], ["Y", 0.8976, 0.6127, 0.7632], ["O", 0.165, 0.8617, 0.9662], ["O", 0.182, 0.5327, 0.7436], ["Y", 0.1324, 0.335, 0.8811], ["O", 0.8403, 0.9518, 0.802], ["O", 0.9617, 0.9709, 0.668], ["Y", 0.3006, 0.5118, 0.9376], ["O", 0.992, 0.2845, 0.7086], ["O", 0.4901, 0.9867, 0.9599], ["Y", 0.2498, 0.0885, 0.8743], ["O", 0.5271, 0.3503, 0.7463], ["O", 0.0025, 0.9956, 0.6108], ["O", 0.5172, 0.525, 0.6103], ["O", 0.2703, 0.7209, 0.8013], ["Y", 0.6256, 0.2211, 0.7492], ["O", 0.2491, 0.8057, 0.9171], ["O", 0.3286, 0.7578, 0.7058], ["Y", 0.9252, 0.3307, 0.9385], ["Y", 0.5478, 0.7627, 0.6999], ["Y", 0.7835, 0.9374, 0.7564], ["Y", 0.1361, 0.8162, 0.8121], ["Y", 0.009, 0.3396, 0.6363], ["O", 0.9025, 0.6165, 0.719], ["Y", 0.0402, 0.6835, 0.9416], ["O", 0.9482, 0.2068, 0.9067], ["O", 0.6826, 0.3585, 0.6096], ["O", 0.6586, 0.2544, 0.7064], ["Y", 0.6024, 0.2017, 0.6394], ["O", 0.1388, 0.1806, 0.8522], ["O", 0.2007, 0.8776, 0.6541], ["La", 0.1802, 0.6876, 0.8805], ["O", 0.0327, 0.1057, 0.7561], ["O", 0.6146, 0.6067, 0.7062], ["O", 0.0631, 0.5211, 0.6675], ["O", 0.1216, 0.4933, 0.9116], ["Y", 0.5238, 0.3485, 0.9329], ["O", 0.5636, 0.3747, 0.6585], ["O", 0.6906, 0.3335, 0.9568], ["Y", 0.7041, 0.5448, 0.6303], ["O", 0.1419, 0.2593, 0.6599], ["O", 0.1184, 0.7892, 0.7652], ["Y", 0.3109, 0.7603, 0.7529]]}, "structure_after_r2scan": {"lattice_angstrom": [[9.567, 5.524, 0.0], [-9.567, 5.524, 0.0], [0.0, 0.0, 48.947]], "sites_fractional": [["Ga", 0.9952, 0.4969, 0.5735], ["Ga", 0.1696, 0.8368, 0.566], ["Ga", 0.0048, 0.0066, 0.5737], ["Ga", 0.1716, 0.3403, 0.5725], ["Ga", 0.3252, 0.6693, 0.5747], ["Ga", 0.3362, 0.1786, 0.5769], ["Ga", 0.5078, 0.508, 0.5735], ["Ga", 0.6678, 0.8328, 0.5741], ["Ga", 0.5036, 0.0018, 0.5761], ["Ga", 0.6693, 0.3372, 0.5718], ["Ga", 0.8473, 0.6735, 0.5724], ["Ga", 0.8352, 0.1681, 0.5742], ["N", 0.1611, 0.6655, 0.559], ["N", 0.3381, 0.0079, 0.5624], ["N", 0.1709, 0.1722, 0.5605], ["N", 0.3398, 0.5098, 0.5606], ["N", 0.4991, 0.834, 0.5614], ["N", 0.5005, 0.3369, 0.5604], ["N", 0.6765, 0.672, 0.5604], ["N", 0.8344, 0.001, 0.5608], ["N", 0.6677, 0.167, 0.5607], ["N", 0.8354, 0.5022, 0.5588], ["N", 0.0062, 0.843, 0.5587], ["N", 0.0009, 0.3337, 0.56], ["Ga", 0.1659, 0.6643, 0.5193], ["Ga", 0.337, 0.0042, 0.5206], ["Ga", 0.1676, 0.1674, 0.5208], ["Ga", 0.3347, 0.5017, 0.5207], ["Ga", 0.5, 0.8334, 0.5212], ["Ga", 0.4996, 0.3338, 0.5207], ["Ga", 0.6678, 0.6674, 0.5206], ["Ga", 0.8332, 0.0002, 0.5208], ["Ga", 0.6672, 0.1664, 0.5208], ["Ga", 0.8338, 0.5002, 0.5198], ["Ga", 0.9989, 0.8346, 0.5191], ["Ga", 0.9998, 0.3328, 0.5204], ["N", 0.0, 0.5, 0.5071], ["N", 0.1667, 0.8333, 0.5071], ["N", 0.0, 0.0, 0.5071], ["N", 0.1667, 0.3333, 0.5071], ["N", 0.3333, 0.6667, 0.5071], ["N", 0.3333, 0.1667, 0.5071], ["N", 0.5, 0.5, 0.5071], ["N", 0.6667, 0.8333, 0.5071], ["N", 0.5, 0.0, 0.5071], ["N", 0.6667, 0.3333, 0.5071], ["N", 0.8333, 0.6667, 0.5071], ["N", 0.8333, 0.1667, 0.5071], ["Ga", 0.0, 0.5, 0.4671], ["Ga", 0.1667, 0.8333, 0.4671], ["Ga", 0.0, 0.0, 0.4671], ["Ga", 0.1667, 0.3333, 0.4671], ["Ga", 0.3333, 0.6667, 0.4671], ["Ga", 0.3333, 0.1667, 0.4671], ["Ga", 0.5, 0.5, 0.4671], ["Ga", 0.6667, 0.8333, 0.4671], ["Ga", 0.5, 0.0, 0.4671], ["Ga", 0.6667, 0.3333, 0.4671], ["Ga", 0.8333, 0.6667, 0.4671], ["Ga", 0.8333, 0.1667, 0.4671], ["N", 0.1667, 0.6667, 0.454], ["N", 0.3333, 1.0, 0.454], ["N", 0.1667, 0.1667, 0.454], ["N", 0.3333, 0.5, 0.454], ["N", 0.5, 0.8333, 0.454], ["N", 0.5, 0.3333, 0.454], ["N", 0.6667, 0.6667, 0.454], ["N", 0.8333, 1.0, 0.454], ["N", 0.6667, 0.1667, 0.454], ["N", 0.8333, 0.5, 0.454], ["N", 0.0, 0.8333, 0.454], ["N", 1.0, 0.3333, 0.454], ["Ga", 0.1667, 0.6667, 0.414], ["Ga", 0.3333, 1.0, 0.414], ["Ga", 0.1667, 0.1667, 0.414], ["Ga", 0.3333, 0.5, 0.414], ["Ga", 0.5, 0.8333, 0.414], ["Ga", 0.5, 0.3333, 0.414], ["Ga", 0.6667, 0.6667, 0.414], ["Ga", 0.8333, 1.0, 0.414], ["Ga", 0.6667, 0.1667, 0.414], ["Ga", 0.8333, 0.5, 0.414], ["Ga", 0.0, 0.8333, 0.414], ["Ga", 1.0, 0.3333, 0.414], ["N", 0.0, 0.5, 0.401], ["N", 0.1667, 0.8333, 0.401], ["N", 0.0, 0.0, 0.401], ["N", 0.1667, 0.3333, 0.401], ["N", 0.3333, 0.6667, 0.401], ["N", 0.3333, 0.1667, 0.401], ["N", 0.5, 0.5, 0.401], ["N", 0.6667, 0.8333, 0.401], ["N", 0.5, 0.0, 0.401], ["N", 0.6667, 0.3333, 0.401], ["N", 0.8333, 0.6667, 0.401], ["N", 0.8333, 0.1667, 0.401], ["Ga", 0.0, 0.5, 0.361], ["Ga", 0.1667, 0.8333, 0.361], ["Ga", 0.0, 0.0, 0.361], ["Ga", 0.1667, 0.3333, 0.361], ["Ga", 0.3333, 0.6667, 0.361], ["Ga", 0.3333, 0.1667, 0.361], ["Ga", 0.5, 0.5, 0.361], ["Ga", 0.6667, 0.8333, 0.361], ["Ga", 0.5, 0.0, 0.361], ["Ga", 0.6667, 0.3333, 0.361], ["Ga", 0.8333, 0.6667, 0.361], ["Ga", 0.8333, 0.1667, 0.361], ["N", 0.1667, 0.6667, 0.3479], ["N", 0.3333, 1.0, 0.3479], ["N", 0.1667, 0.1667, 0.3479], ["N", 0.3333, 0.5, 0.3479], ["N", 0.5, 0.8333, 0.3479], ["N", 0.5, 0.3333, 0.3479], ["N", 0.6667, 0.6667, 0.3479], ["N", 0.8333, 1.0, 0.3479], ["N", 0.6667, 0.1667, 0.3479], ["N", 0.8333, 0.5, 0.3479], ["N", 0.0, 0.8333, 0.3479], ["N", 1.0, 0.3333, 0.3479], ["H", 0.3333, 1.0, 0.3271], ["H", 0.1667, 0.1667, 0.3271], ["H", 0.3333, 0.5, 0.3271], ["H", 0.5, 0.8333, 0.3271], ["H", 0.6667, 0.6667, 0.3271], ["H", 0.6667, 0.1667, 0.3271], ["H", 0.8333, 0.5, 0.3271], ["H", 0.0, 0.8333, 0.3271], ["H", 1.0, 0.3333, 0.3271], ["Ga", 0.0001, 0.4959, 0.0008], ["Ga", 0.1673, 0.839, 0.0026], ["Ga", 0.988, 0.9845, 0.0006], ["Ga", 0.1554, 0.3213, 0.9971], ["Ga", 0.3325, 0.6669, 0.008], ["Ga", 0.3329, 0.1681, 0.9975], ["Ga", 0.5004, 0.4963, 0.9984], ["Ga", 0.6643, 0.8305, 0.0021], ["Ga", 0.4983, 0.999, 0.9983], ["Ga", 0.6665, 0.3307, 0.9954], ["Ga", 0.8411, 0.6625, 0.0007], ["Ga", 0.8254, 0.1544, 0.9972], ["N", 0.1652, 0.6669, 0.0141], ["N", 0.3373, 0.0048, 0.0131], ["N", 0.1607, 0.1594, 0.0113], ["N", 0.3283, 0.4941, 0.0111], ["N", 0.4979, 0.8344, 0.0146], ["N", 0.5005, 0.3324, 0.0119], ["N", 0.6681, 0.6621, 0.0123], ["N", 0.8277, 0.9969, 0.0142], ["N", 0.6653, 0.1642, 0.0112], ["N", 0.832, 0.4917, 0.013], ["N", 0.9985, 0.828, 0.0156], ["N", 0.9939, 0.3244, 0.012], ["Ga", 0.1643, 0.6668, 0.0542], ["Ga", 0.3352, 0.0022, 0.0527], ["Ga", 0.1663, 0.1653, 0.0518], ["Ga", 0.3327, 0.4963, 0.053], ["Ga", 0.5018, 0.8365, 0.0542], ["Ga", 0.5009, 0.3325, 0.0518], ["Ga", 0.6673, 0.6656, 0.0525], ["Ga", 0.8333, 0.0011, 0.0533], ["Ga", 0.6673, 0.1674, 0.0515], ["Ga", 0.8319, 0.4978, 0.0526], ["Ga", 0.9991, 0.8328, 0.0541], ["Ga", 0.9984, 0.3308, 0.0521], ["N", 0.0, 0.5, 0.0661], ["N", 0.1667, 0.8333, 0.0661], ["N", 0.0, 0.0, 0.0661], ["N", 0.1667, 0.3333, 0.0661], ["N", 0.3333, 0.6667, 0.0661], ["N", 0.3333, 0.1667, 0.0661], ["N", 0.5, 0.5, 0.0661], ["N", 0.6667, 0.8333, 0.0661], ["N", 0.5, 0.0, 0.0661], ["N", 0.6667, 0.3333, 0.0661], ["N", 0.8333, 0.6667, 0.0661], ["N", 0.8333, 0.1667, 0.0661], ["Ga", 0.0, 0.5, 0.1061], ["Ga", 0.1667, 0.8333, 0.1061], ["Ga", 0.0, 0.0, 0.1061], ["Ga", 0.1667, 0.3333, 0.1061], ["Ga", 0.3333, 0.6667, 0.1061], ["Ga", 0.3333, 0.1667, 0.1061], ["Ga", 0.5, 0.5, 0.1061], ["Ga", 0.6667, 0.8333, 0.1061], ["Ga", 0.5, 0.0, 0.1061], ["Ga", 0.6667, 0.3333, 0.1061], ["Ga", 0.8333, 0.6667, 0.1061], ["Ga", 0.8333, 0.1667, 0.1061], ["N", 0.1667, 0.6667, 0.1192], ["N", 0.3333, 1.0, 0.1192], ["N", 0.1667, 0.1667, 0.1192], ["N", 0.3333, 0.5, 0.1192], ["N", 0.5, 0.8333, 0.1192], ["N", 0.5, 0.3333, 0.1192], ["N", 0.6667, 0.6667, 0.1192], ["N", 0.8333, 1.0, 0.1192], ["N", 0.6667, 0.1667, 0.1192], ["N", 0.8333, 0.5, 0.1192], ["N", 0.0, 0.8333, 0.1192], ["N", 1.0, 0.3333, 0.1192], ["Ga", 0.1667, 0.6667, 0.1592], ["Ga", 0.3333, 1.0, 0.1592], ["Ga", 0.1667, 0.1667, 0.1592], ["Ga", 0.3333, 0.5, 0.1592], ["Ga", 0.5, 0.8333, 0.1592], ["Ga", 0.5, 0.3333, 0.1592], ["Ga", 0.6667, 0.6667, 0.1592], ["Ga", 0.8333, 1.0, 0.1592], ["Ga", 0.6667, 0.1667, 0.1592], ["Ga", 0.8333, 0.5, 0.1592], ["Ga", 0.0, 0.8333, 0.1592], ["Ga", 1.0, 0.3333, 0.1592], ["N", 0.0, 0.5, 0.1723], ["N", 0.1667, 0.8333, 0.1723], ["N", 0.0, 0.0, 0.1723], ["N", 0.1667, 0.3333, 0.1723], ["N", 0.3333, 0.6667, 0.1723], ["N", 0.3333, 0.1667, 0.1723], ["N", 0.5, 0.5, 0.1723], ["N", 0.6667, 0.8333, 0.1723], ["N", 0.5, 0.0, 0.1723], ["N", 0.6667, 0.3333, 0.1723], ["N", 0.8333, 0.6667, 0.1723], ["N", 0.8333, 0.1667, 0.1723], ["Ga", 0.0, 0.5, 0.2122], ["Ga", 0.1667, 0.8333, 0.2122], ["Ga", 0.0, 0.0, 0.2122], ["Ga", 0.1667, 0.3333, 0.2122], ["Ga", 0.3333, 0.6667, 0.2122], ["Ga", 0.3333, 0.1667, 0.2122], ["Ga", 0.5, 0.5, 0.2122], ["Ga", 0.6667, 0.8333, 0.2122], ["Ga", 0.5, 0.0, 0.2122], ["Ga", 0.6667, 0.3333, 0.2122], ["Ga", 0.8333, 0.6667, 0.2122], ["Ga", 0.8333, 0.1667, 0.2122], ["N", 0.1667, 0.6667, 0.2253], ["N", 0.3333, 1.0, 0.2253], ["N", 0.1667, 0.1667, 0.2253], ["N", 0.3333, 0.5, 0.2253], ["N", 0.5, 0.8333, 0.2253], ["N", 0.5, 0.3333, 0.2253], ["N", 0.6667, 0.6667, 0.2253], ["N", 0.8333, 1.0, 0.2253], ["N", 0.6667, 0.1667, 0.2253], ["N", 0.8333, 0.5, 0.2253], ["N", 0.0, 0.8333, 0.2253], ["N", 1.0, 0.3333, 0.2253], ["H", 0.3333, 1.0, 0.2462], ["H", 0.1667, 0.1667, 0.2462], ["H", 0.3333, 0.5, 0.2462], ["H", 0.5, 0.8333, 0.2462], ["H", 0.6667, 0.6667, 0.2462], ["H", 0.6667, 0.1667, 0.2462], ["H", 0.8333, 0.5, 0.2462], ["H", 0.0, 0.8333, 0.2462], ["H", 1.0, 0.3333, 0.2462], ["O", 0.7701, 0.1031, 0.747], ["Y", 0.0738, 0.672, 0.636], ["Y", 0.6232, 0.9283, 0.9354], ["Y", 0.326, 0.9969, 0.9383], ["Y", 0.0105, 0.3095, 0.7567], ["La", 0.5206, 0.6026, 0.8795], ["O", 0.6095, 0.7974, 0.9664], ["Y", 0.7916, 0.1099, 0.7005], ["O", 0.0412, 0.5127, 0.964], ["O", 0.8331, 0.2408, 0.6632], ["O", 0.1838, 0.0014, 0.8004], ["Y", 0.4747, 0.7981, 0.6345], ["Y", 0.7097, 0.6936, 0.9456], ["O", 0.4171, 0.1467, 0.9031], ["O", 0.908, 0.6577, 0.8076], ["O", 0.9945, 0.485, 0.6106], ["O", 0.8191, 0.1262, 0.9587], ["O", 0.1183, 0.3203, 0.797], ["O", 0.903, 0.6829, 0.6081], ["O", 0.2786, 0.5211, 0.8559], ["Y", 0.2188, 0.4962, 0.6969], ["O", 0.3423, 0.1801, 0.9601], ["O", 0.8519, 0.3754, 0.7635], ["O", 0.4102, 0.6091, 0.6631], ["O", 0.1071, 0.93, 0.7125], ["O", 0.3822, 0.0005, 0.7404], ["O", 0.5148, 0.0033, 0.6138], ["O", 0.4762, 0.7108, 0.9147], ["O", 0.1004, 0.9658, 0.907], ["O", 0.7866, 0.9011, 0.7113], ["Y", 0.8547, 0.4436, 0.6869], ["O", 0.324, 0.1499, 0.681], ["O", 0.2884, 0.6972, 0.6103], ["La", 0.5104, 0.5339, 0.753], ["O", 0.1383, 0.3176, 0.9591], ["O", 0.6387, 0.936, 0.6667], ["La", 0.8976, 0.7585, 0.883], ["O", 0.3318, 0.3749, 0.714], ["O", 0.7202, 0.706, 0.8538], ["O", 0.5289, 0.7571, 0.7447], ["O", 0.9181, 0.9179, 0.9671], ["O", 0.6589, 0.5587, 0.9088], ["O", 0.1498, 0.8389, 0.8562], ["Y", 0.8348, 0.9886, 0.6357], ["Y", 0.1368, 0.1649, 0.701], ["Y", 0.2948, 0.935, 0.6961], ["O", 0.8538, 0.6426, 0.9636], ["O", 0.7926, 0.8713, 0.9159], ["Y", 0.8802, 0.7634, 0.6983], ["O", 0.8893, 0.6391, 0.6628], ["O", 0.3321, 0.2005, 0.6145], ["O", 0.9727, 0.617, 0.8988], ["O", 0.5003, 0.5683, 0.801], ["O", 0.4962, 0.5014, 0.9602], ["O", 0.3473, 0.3936, 0.9061], ["Y", 0.514, 0.3495, 0.7001], ["O", 0.8371, 0.1636, 0.6124], ["O", 0.6614, 0.8281, 0.6121], ["Y", 0.9911, 0.0445, 0.9324], ["O", 0.755, 0.693, 0.7628], ["Y", 0.0616, 0.1032, 0.8078], ["Y", 0.1832, 0.9841, 0.7557], ["O", 0.1892, 0.3658, 0.6094], ["Y", 0.1757, 0.0453, 0.6421], ["Y", 0.2889, 0.5231, 0.8112], ["Y", 0.7397, 0.7084, 0.8097], ["Y", 0.3508, 0.4048, 0.6368], ["Y", 0.8914, 0.5895, 0.7621], ["O", 0.1632, 0.8574, 0.9661], ["O", 0.1989, 0.519, 0.7442], ["Y", 0.1585, 0.3236, 0.8808], ["O", 0.8453, 0.9328, 0.8019], ["O", 0.9886, 0.0108, 0.6677], ["Y", 0.3187, 0.5149, 0.9381], ["O", 0.0123, 0.2733, 0.7115], ["O", 0.4914, 0.9805, 0.9605], ["Y", 0.2442, 0.0516, 0.8736], ["O", 0.5653, 0.3581, 0.7441], ["O", 0.0082, 0.003, 0.6111], ["O", 0.5329, 0.5236, 0.611], ["O", 0.2725, 0.7022, 0.8004], ["Y", 0.639, 0.2073, 0.7496], ["O", 0.253, 0.7966, 0.9179], ["O", 0.3332, 0.7516, 0.7049], ["Y", 0.9598, 0.3262, 0.9374], ["Y", 0.5567, 0.7544, 0.6986], ["Y", 0.7924, 0.9217, 0.7565], ["Y", 0.1317, 0.7874, 0.8108], ["Y", 0.0229, 0.3449, 0.6372], ["O", 0.8975, 0.5973, 0.7181], ["Y", 0.0417, 0.6782, 0.9414], ["O", 0.9749, 0.1963, 0.9058], ["O", 0.6836, 0.3504, 0.6088], ["O", 0.6772, 0.2335, 0.7075], ["Y", 0.6523, 0.1917, 0.6369], ["O", 0.1538, 0.162, 0.8525], ["O", 0.2175, 0.8796, 0.6531], ["La", 0.1928, 0.671, 0.8814], ["O", 0.0406, 0.0849, 0.7572], ["O", 0.6281, 0.599, 0.701], ["O", 0.0677, 0.5184, 0.6674], ["O", 0.1436, 0.4795, 0.9108], ["Y", 0.5133, 0.3402, 0.9312], ["O", 0.6466, 0.3705, 0.663], ["O", 0.6631, 0.3289, 0.9582], ["Y", 0.7181, 0.5365, 0.6312], ["O", 0.1725, 0.3119, 0.6648], ["O", 0.1159, 0.7667, 0.7637], ["Y", 0.3146, 0.7445, 0.7516]]}, "definitions": "The barrier for holes is the channel's valence edge less the insulator's, and that for electrons is the insulator's conduction edge less the channel's. By our own rule, the glass's valence edge passes over one filled level for every 20 anions, which in oxides usually puts it 0.2 to 0.7 eV under the highest, and with nitrogen can put it further. Its conduction edge passes over up to as many empty levels that are spread over fewer than ten atoms.", "run_times": ["r²SCAN and HSE06 on the channel's crystal (4 atoms): 11 s on 16 vCPUs (Intel Xeon).", "melt, quench and vibrations of the glass with PET-MAD, 6 runs (100 atoms): 885 to 1,551 s each on 4 vCPUs (AMD EPYC, Intel Xeon).", "r²SCAN relaxation of the glass in the DFT code, 6 runs (100 atoms): 104 to 495 s each on 16 vCPUs (AMD EPYC, Intel Xeon).", "levels of the glass in the DFT code, once with HSE06 and twice with dielectric-dependent PBE0, 6 runs (100 atoms): 211 to 516 s each on 16 vCPUs (AMD EPYC, Intel Xeon).", "melt and quench of the insulator on the channel with PET-MAD, 10 runs (277 atoms): 616 to 2,309 s each on 16 vCPUs (AMD EPYC, Intel Xeon).", "r²SCAN relaxation of the stack in the DFT code, 10 runs (367 atoms): 325 to 949 s each on 16 vCPUs (AMD EPYC, Intel Xeon)."]}